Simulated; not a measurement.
{"formula": "MgBeSn2P4", "space_group": "I-4", "property": "point defect", "of": {"defect": "Mg vacancy"}, "method": {"name": "DD-RSH-CAM supercell at one k-point, with the atoms held where r²SCAN left them after a search in PBEsol, and corrected for its size", "program": "VASP 6.6.1, with our DFT code for the band gap and the permittivities, and pydefect 0.10.1 for the correction", "known_error": "This sort of defect wasn't checked systematically, but donors' levels deeper than 0.1 eV were 0.4 eV from measured ones on average, and anion vacancies' 0.2 eV."}, "notes": ["Charges from +2 to −2 were calculated, in a supercell of 48 atoms whose images lie 10.5 Å apart. There, at one mean-value k-point, away from Γ, VASP relaxed 23 defect structures with PBEsol, and then, with r²SCAN, the best at each charge that the defect held. A relaxation stops, often at its first step in the second functional, once it is predicted to gain under 4 meV more in the first or 8 meV in the second, and that gain is counted. One that runs out of steps may have up to 50 meV left. The size correction (after Kumagai and Oba) uses a static permittivity of 11.4 to 11.7 by axis.", "At a charge of 0 or above, the vacancy's holes can bond the anions around it in many ways. So further starting structures brought those anions together, or moved one towards the empty site. The most promising new structures, if any, were also relaxed in r²SCAN, and count where it finds them clearly lower. A still lower one isn't ruled out.", "The remaining notes are on the crystal's structure and ground state.", "The gap in r²SCAN is typically 20 to 30% too narrow, by our tests."], "caution": "Some of these results are doubtful; see the notes after them.", "values": {"host_band_gap_eV": 1.98, "stable_charges": null, "transition_levels": [{"charges": "+2/+1", "above_valence_band_eV": null, "below_conduction_band_eV": null}, {"charges": "+1/0", "above_valence_band_eV": null, "below_conduction_band_eV": null}, {"charges": "0/-2", "above_valence_band_eV": 1.17, "below_conduction_band_eV": 0.81}]}, "structure": {"cell": {"a": 5.613, "c": 11.34}, "sites": [["Mg", "2a", 0, 0, 0], ["Be", "2c", 0, 0.5, 0.25], ["Sn", "2b", 0, 0, 0.5], ["Sn", "2d", 0, 0.5, 0.75], ["P", "8g", 0.2251, 0.2739, 0.1346]], "relaxed_in": "r²SCAN", "starting_structure": "a calculated one from the Open Quantum Materials Database"}, "ground_state": {"method": "r²SCAN", "program": "our DFT code", "energy_above_hull_meV_per_atom": 30, "magnetic_order": "none"}, "notes_on_the_results": {"notes": ["VASP then ran DD-RSH-CAM on five of the defect's structures and on the perfect cell, with the atoms held. Those are the states that were stable in r²SCAN or might become so, and the hybrid hasn't tested any other charge. The valence-band top is the perfect cell's highest level, moved by r²SCAN's step from its k-point to the true top, and the gap of 2.0 eV is DD-RSH-CAM's by our DFT code. These values leave out spin–orbit coupling, which narrows the ground state's gap by 0.02 eV. DD-RSH-CAM's share of exact exchange falls from 100% at short range to 11% at long range, which is the inverse of the crystal's electronic permittivity, and is half way between at 0.4 Å.", "A hybrid can put a charge's structures and spins in another order than r²SCAN does, and tends to favour bonds between anions. So any other one that r²SCAN had relaxed was to be repeated too, if by r²SCAN's differences of energy it would come within 0.2 eV of being stable in DD-RSH-CAM, or within 0.8 eV where it has more such bonds than r²SCAN's choice. None came so near.", "The level (0/−2) lies 1.17 eV above the valence-band top and 0.81 eV below the conduction-band bottom. It takes more than one electron at once (negative U), and there the charge −1 lies 0.22 eV higher.", "At a charge of −2, its 4 nearest P (at first 2.51 Å away) move about 0.2 Å inwards. At a charge of 0, one P atom nearby moves 2.4 Å, into the empty site, and then has 3 P at 2.27 to 2.34 Å. At a charge of +1, with one unpaired electron and 51% of the atoms' spin on two Sn, one P atom nearby moves 2.5 Å, into the empty site, and then has 3 P at 2.27 to 2.31 Å. At a charge of +2, one P atom nearby moves 2.5 Å, into the empty site, and then has 3 P at 2.28 Å.", "At a charge of 0, +1 and +2 it has in effect become P on Mg's site beside a vacancy of P. No barrier to that change was calculated, so a plain vacancy may persist, with other levels. Only the nearest neighbours are listed, so longer bonds may be left out.", "The study in r²SCAN has these doubts, which the hybrid hasn't tested. With the Fermi level at the valence-band top, Sn on Mg's site and a distant vacancy of Sn together cost 0.9 eV less, so there this vacancy may turn into such a pair.", "Separate calculations, on this crystal or similar ones, suggest that, at a charge of +2, the vacancy may have a lower structure than this search found. So the values that this is estimated to change most aren't given, and others may be off by some tenths of an eV. The other values and notes are for the structures that were found, which may persist behind a barrier that wasn't calculated."]}, "run_times": {"this_property": ["Our DFT code, r²SCAN DFPT permittivity and Born charges with their ground state (8 atoms, 75 k-points, further k-points of its own for the field's response): 16 s on 16 vCPUs (AMD EPYC).", "Our DFT code, RPA@r²SCAN dielectric matrix at one q-point with its ground state (8 atoms, 4 k-points, 745 empty bands, 150 eV screening cutoff): 9 s on 16 vCPUs (AMD EPYC).", "Our DFT code, DD-RSH-CAM single point (8 atoms, 75 k-points): 42 s on 16 vCPUs (AMD EPYC).", "Our DFT code, DD-RSH-CAM's screened stand-in single point with band energies (8 atoms, 75 k-points, bands at 3 k-points): 45 s on 16 vCPUs (Intel Xeon 6975P-C).", "Our DFT code, r²SCAN single point (8 atoms, 4×4×4 k-mesh): 4 s on 4 vCPUs (AMD EPYC).", "Our DFT code, HSE06 single point with band energies (8 atoms, 75 k-points, bands at 3 k-points): 85 s on 16 vCPUs (Intel Xeon).", "Our DFT code, r²SCAN single point with band energies (8 atoms, 5×5×5 k-mesh, bands at 4 k-points): 6 s on 4 vCPUs (Intel Xeon 6975P-C).", "Our DFT code, r²SCAN DFPT Γ-point phonons, permittivity and Born charges with their ground state (8 atoms, 75 k-points, further k-points of its own for the field's response): 62 s on 4 vCPUs (Intel Xeon Platinum 8488C).", "pydefect, finite-size charge corrections, 26 runs: 2 to 4 s each on 4 vCPUs, summing to 61 s.", "Its runs, timed or not, include those on the perfect crystal, and the semilocal search for the defect's structures."]}}